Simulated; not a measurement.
{"formula": "BaSrTi2O6", "space_group": "P4/mmm", "property": "Seebeck coefficient against doping and temperature", "of": {"carriers": "electrons"}, "method": {"name": "Boltzmann equation at a constant relaxation time, on r²SCAN's bands with spin–orbit coupling", "program": "The DFT code and BoltzTraP2 26.3.1"}, "notes": ["BoltzTraP2 interpolated the bands from 239 k-points that symmetry leaves distinct, and misses further points near the edges by about 1 meV.", "Each mass is that of one parabolic band with as many electrons and the same conductivity or Seebeck coefficient.", "The values without an axis are for grains of all orientations side by side.", "While one sign of carrier conducts, the coefficient depends on how the relaxation time changes with energy, and not on its length. The second set of values has scattering in proportion to the density of states, which in doped crystals missed measurements by more, nearly always falling short, and sometimes had the wrong sign.", "Doping only moves the Fermi level in the static crystal's bands, which is crude at 10²¹ per cm³. Phonon drag and polarons are left out, and whether the crystal can be so doped or so heated isn't calculated.", "The remaining notes are on the crystal's structure and ground state.", "The gap in r²SCAN is typically 20 to 30% too narrow, by our tests."], "caution": "Some of these results are doubtful; see the notes after them.", "values": {"net_doping_per_cm3": [1e+18, 1e+19, 1e+20, 1e+21], "seebeck_coefficient_microvolt_per_K": {"300 K": [-611, -414, -226, -83], "600 K": [-711, -513, -317, -139], "900 K": [-761, -563, -366, -176]}, "seebeck_coefficient_with_scattering_by_density_of_states_microvolt_per_K": {"300 K": [-532, -336, -161, -52], "600 K": [-647, -449, -258, -105], "900 K": [-711, -512, -318, -144]}, "seebeck_coefficient_by_axis_microvolt_per_K": {"a": {"300 K": [-611, -414, -226, -84], "600 K": [-712, -514, -318, -139], "900 K": [-761, -563, -366, -176]}, "c": {"300 K": [-610, -413, -225, -82], "600 K": [-710, -512, -316, -138], "900 K": [-760, -562, -365, -176]}}, "conductivity_over_relaxation_time_1e18_per_ohm_m_s": {"300 K": [0.038, 0.38, 3.8, 36], "600 K": [0.036, 0.36, 3.6, 35], "900 K": [0.035, 0.35, 3.5, 33]}, "conductivity_over_relaxation_time_by_axis_1e18_per_ohm_m_s": {"a": {"300 K": [0.038, 0.38, 3.8, 36], "600 K": [0.037, 0.37, 3.7, 35], "900 K": [0.035, 0.35, 3.5, 34]}, "c": {"300 K": [0.038, 0.38, 3.8, 35], "600 K": [0.036, 0.36, 3.6, 34], "900 K": [0.034, 0.34, 3.4, 33]}}, "fermi_level_above_the_conduction_band_bottom_eV": {"300 K": [-0.11, -0.05, 0.02, 0.14], "600 K": [-0.29, -0.17, -0.04, 0.12], "900 K": [-0.49, -0.31, -0.12, 0.09]}, "conductivity_mass_in_electron_masses": {"300 K": [0.74, 0.74, 0.74, 0.78], "600 K": [0.77, 0.77, 0.78, 0.81], "900 K": [0.81, 0.81, 0.81, 0.84]}, "seebeck_mass_in_electron_masses": {"300 K": [2.5, 2.5, 2.6, 2.9], "600 K": [2.7, 2.7, 2.7, 2.7], "900 K": [2.6, 2.6, 2.6, 2.6]}, "highest_power_factor_over_relaxation_time_1e10_W_per_m_K2_s": {"300 K": 26, "600 K": 67, "900 K": 100}, "doping_at_that_power_factor_per_cm3": {"300 K": 6e+20, "600 K": 9e+20, "900 K": 1e+21}, "seebeck_coefficient_at_that_power_factor_microvolt_per_K": {"300 K": -110, "600 K": -147, "900 K": -176}, "gap_of_these_bands_eV": 2.2}, "structure": {"cell": {"a": 3.951, "c": 7.899}, "sites": [["Ba", "1a", 0, 0, 0], ["Sr", "1b", 0, 0, 0.5], ["Ti", "2h", 0.5, 0.5, 0.2551], ["O", "1c", 0.5, 0.5, 0], ["O", "1d", 0.5, 0.5, 0.5], ["O", "4i", 0, 0.5, 0.2583]], "relaxed_in": "r²SCAN", "starting_structure": "a calculated one from the Alexandria database"}, "ground_state": {"method": "r²SCAN", "program": "dft", "energy_above_hull_meV_per_atom": 5, "magnetic_order": "none"}, "notes_on_the_results": {"notes": ["The bands have a gap of 2.20 eV, against a gap of 2.21 eV without spin–orbit coupling.", "Within 0.3 eV of their bottom, the conduction bands have minima at Γ (one valley, shared by 2 bands), at Γ (one valley, 0.03 eV higher), at Z (one valley, 0.09 eV higher) and at Γ (one valley, 0.15 eV higher). Valleys with a barrier of under 15 meV between them count as one.", "The highest power factor is sought among the dopings of 10¹⁷ to 10²¹ per cm³ that give the coefficient the carriers' own sign, and leave the Fermi level within 0.5 eV of the gap. At 900 K it is still rising at one of those limits."], "on_the_method": {"known_error": "In our only tests with gaps over 1 eV in r²SCAN, on three oxides and TiCoSb, whose gaps reach 2.2 eV, it fell short of all 14 measured coefficients, typically by a third."}}, "run_times": {"this_property": ["r²SCAN+SOC single point with band energies, 3 runs (10 atoms, 64 k-points): from 10 s (bands at 89 k-points) to 25 s (bands at 150 k-points) on 16 vCPUs (AMD EPYC), summing to 46 s.", "BoltzTraP2, band interpolation and Boltzmann transport (10 atoms, 14 bands, 239 irreducible k-points): 7 s on 4 vCPUs (AMD EPYC).", "BoltzTraP2, band interpolation and search for valleys (10 atoms, 14 bands, 239 irreducible k-points): 3 s on 4 vCPUs (AMD EPYC).", "Together these used 13 vCPU-minutes."]}}